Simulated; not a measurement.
{"formula": "BaY(BO3)2", "space_group": "R-3", "property": "relaxed structure and formation energy", "method": {"name": "r²SCAN", "program": "dft", "known_error": "On oxides and halides in our tests, it missed measured formation enthalpies by 0.07 eV per atom and volumes by 1% on average. Its competing phases and elements may have used one too. Put on one zero, their energies agreed within 0.13 meV per atom in nine of ten, but about one magnetic run in fifty ended in another state."}, "notes": ["A learned potential took the relaxation's first steps, and DFT finished it. No distortion of lower symmetry was looked for, except any that an order of spins or orbitals brings, so the crystal may be unstable against one.", "The hull is built from a list of measured and predicted phases of these elements, in the same method. Most of those were relaxed by a learned potential and then loosely by DFT, which in a few left the potential's cell as it was.", "In our tests the cohesive energies of 22 transition metals missed by 0.4 eV per atom on average, and a compound carries its elements' errors in proportion.", "The states at the Fermi level are averaged over about 0.1 eV.", "The formation energy is relative to bcc Ba, hcp Y (ferromagnetic in r²SCAN, unlike the real metal; the moments lower that metal by about 40 meV per Y atom), α-rhombohedral B and O₂ molecules.", "Our list of phases has no other structure of this formula, so none was compared.", "r²SCAN can give a metal moments that are too large, or that the real one lacks, and can choose the wrong order."], "caution": "Some of these results are doubtful; see the notes after them.", "values": {"formation_energy_eV_per_atom": -2.936, "energy_above_hull_meV_per_atom": 107, "cohesive_energy_eV_per_atom": 6.49, "band_gap_eV": 0.0, "states_at_fermi_level_per_eV_per_atom": 0.56, "unenhanced_sommerfeld_coefficient_mJ_per_K2_per_mol_of_atoms": 1.32, "density_g_per_cm3": 3.98, "volume_Å3_per_atom": 14.36, "magnetic_order": "ferromagnetic", "kind_of_order_is_decided_in_this_method": false, "net_moment_μB_per_formula_unit": 1.0, "dimensions_of_bonding": 3, "is_polar": false, "nearest_neighbours_Å": {"B–O": 1.37, "Y–O": 2.25, "Ba–O": 2.78}, "neighbours": {"Ba": "6 O at 2.78 Å [BaO₆ octahedron; 6 more O at 3.43 Å]", "Y": "6 O at 2.25 Å [YO₆ octahedron, angles 87 to 93°]", "B": "3 O at 1.37 Å", "O": "1 B at 1.37 Å, 1 Y at 2.25 Å and 1 Ba at 2.78 Å"}, "lowest_mixture_of_other_formulas": [{"formula": "Ba3Y(BO3)3", "space_group": "P6_3cm", "share_of_atoms": 0.4, "formation_energy_eV_per_atom": -3.166, "structure_is_from": "the Materials Project"}, {"formula": "YBO3", "space_group": "Cmcm", "share_of_atoms": 0.375, "formation_energy_eV_per_atom": -3.377, "structure_is_from": "the Materials Project"}, {"formula": "BaB2O4", "space_group": "P2_1/c", "share_of_atoms": 0.175, "formation_energy_eV_per_atom": -2.903, "structure_is_from": "our own calculations"}, {"formula": "O2", "space_group": "C2/m", "share_of_atoms": 0.05, "formation_energy_eV_per_atom": -0.028, "structure_is_from": "the Materials Project"}], "energy_above_that_mixture_meV_per_atom": 107}, "structure": {"cell": {"a": 5.284, "c": 17.82}, "sites": [["Ba", "3a", 0, 0, 0], ["Y", "3b", 0, 0, 0.5], ["B", "6c", 0, 0, 0.2426], ["O", "18f", 0.0472, 0.4506, 0.9102]], "relaxed_in": "r²SCAN", "before_relaxation": {"source": "a calculated one from the Alexandria database", "space_group": "R-3", "cell": {"a": 5.316, "c": 18.249}, "sites": [["Ba", "3a", 0, 0, 0], ["Y", "3b", 0, 0, 0.5], ["B", "6c", 0, 0, 0.2413], ["O", "18f", 0.0485, 0.4454, 0.909]]}}, "notes_on_the_results": {"notes": ["Through its 6 O, Ba shares corners with 6 Y and 6 B. Through its 6 O, Y shares corners with 6 Ba and 6 B. Through its 3 O, B shares corners with 3 Ba and 3 Y.", "The BaB₂O₄ in the mixture lies 8 meV per atom below a measured form, which is in space group R3c (COD 2015570).", "The magnetic order is undecided, since a rougher run with opposed spins, which are slight within the atomic spheres, ended near or below parallel spins and wasn't followed up.", "The crystal's carriers and moments are those of holes in its anions' p bands. A functional without exact exchange spreads such holes too far, and so can a hybrid on the same symmetric structure. A real crystal would probably trap them, on single anions or in bonds between two, and not be a magnetic metal."]}, "run_times": {"relaxation_and_ground_state": ["The learned potential PET-MAD, first guess at the structure, which DFT may not use (10 atoms): 17 s on 4 vCPUs (AMD EPYC).", "r²SCAN single point, 5 runs (10 atoms): from 8 s (200 k-points, light settings) to 18 s (200 k-points, spin-polarised, light settings) on 4 vCPUs (AMD EPYC), summing to 64 s.", "r²SCAN single point, 6 runs: from 7 s (10 atoms, 675 k-points) to 16 s (10 atoms, 200 k-points, spin-polarised, light settings) on 16 vCPUs (AMD EPYC), summing to 69 s.", "r²SCAN relaxation (10 atoms, 245 k-points, spin-polarised, 7 steps): 13 s on 16 vCPUs (AMD EPYC).", "r²SCAN single point with band energies, 2 runs (10 atoms, 675 k-points, spin-polarised): 11 s (bands at 3 k-points) and 30 s (bands at 270 k-points) on 16 vCPUs (AMD EPYC).", "Together these used 38 vCPU-minutes."]}}